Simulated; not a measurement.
{"formula": "BeAlB", "space_group": "F-43m", "property": "relaxed structure and formation energy", "method": {"name": "r²SCAN", "program": "dft", "known_error": "On alloys and other crystals with few anions or none in our tests, it missed measured formation enthalpies by 0.05 eV per atom and volumes by 1.5% on average. Its competing phases and elements may have used one too. Put on one zero, their energies agreed within 0.13 meV per atom in nine of ten, but about one magnetic run in fifty ended in another state."}, "notes": ["A learned potential took the relaxation's first steps, and DFT finished it. No distortion of lower symmetry was looked for, except any that an order of spins or orbitals brings, so the crystal may be unstable against one.", "The hull is built from a list of measured and predicted phases of these elements, in the same method. Most of those were relaxed by a learned potential and then loosely by DFT, which in a few left the potential's cell as it was.", "The formation energy is relative to hcp Be, fcc Al and α-rhombohedral B.", "Our list of phases has no other structure of this formula, so none was compared."], "caution": "Some of these results are doubtful; see the notes after them.", "values": {"formation_energy_eV_per_atom": -0.087, "energy_above_hull_meV_per_atom": 0, "cohesive_energy_eV_per_atom": 4.61, "band_gap_eV": 0.0, "states_at_fermi_level_per_eV_per_atom": 0.013, "unenhanced_sommerfeld_coefficient_mJ_per_K2_per_mol_of_atoms": 0.03, "density_g_per_cm3": 2.56, "volume_Å3_per_atom": 10.11, "magnetic_order": "none", "dimensions_of_bonding": 3, "is_polar": false, "nearest_neighbours_Å": {"Al–B": 2.14, "Be–B": 2.14}, "neighbours": {"Be": "4 B at 2.14 Å and 6 Al at 2.47 Å [BeB₄ tetrahedron]", "Al": "4 B at 2.14 Å and 6 Be at 2.47 Å [AlB₄ tetrahedron]", "B": "4 Be at 2.14 Å and 4 Al at 2.14 Å [BBe₄Al₄ cube]"}, "shortest_distances_of_other_pairs_Å": {"Be–Be": 3.5, "Al–Al": 3.5}, "lowest_mixture_of_other_formulas": [{"formula": "Be5Al3B4", "space_group": "I-42m", "share_of_atoms": 0.667, "formation_energy_eV_per_atom": -0.058, "structure_is_from": "our own calculations"}, {"formula": "BeB2", "space_group": "Cmcm", "share_of_atoms": 0.167, "formation_energy_eV_per_atom": -0.107, "structure_is_from": "Alexandria"}, {"formula": "Al", "share_of_atoms": 0.167}], "energy_above_that_mixture_meV_per_atom": -31}, "structure": {"cell": {"a": 4.95}, "sites": [["Be", "4a", 0, 0, 0], ["Al", "4b", 0.5, 0.5, 0.5], ["B", "4c", 0.25, 0.25, 0.25]], "relaxed_in": "r²SCAN", "before_relaxation": {"source": "a calculated one from the Materials Project", "space_group": "F-43m", "cell": {"a": 4.947}, "sites": [["Be", "4a", 0, 0, 0], ["Al", "4b", 0.5, 0.5, 0.5], ["B", "4c", 0.25, 0.25, 0.25]]}}, "notes_on_the_results": {"notes": ["The states at the Fermi level are averaged over about 0.1 eV. The mesh of k-points doesn't resolve so few, so they and the Sommerfeld coefficient are only rough.", "The relaxed crystal is itself among the listed phases, one from the Materials Project, and the Materials Project or the COD lists a sample in its space group.", "No moments survive from a start with parallel spins.", "Any gap is under 0.05 eV, as the valence and conduction bands touch or nearly do.", "Its bands, in r²SCAN, touch or overlap only slightly, and that functional can close a real gap."]}, "run_times": {"relaxation_and_ground_state": ["r²SCAN single point, 3 runs (3 atoms): from 11 s (10×10×10 k-mesh, light settings) to 18 s (7×7×7 k-mesh, spin-polarised) on 4 vCPUs (Intel Xeon), summing to 42 s.", "r²SCAN relaxation, 3 runs (3 atoms): from 3 s (8×8×8 k-mesh, 5 steps) to 6 s (19×19×19 k-mesh, 4 steps) on 4 vCPUs (Intel Xeon), summing to 12 s.", "r²SCAN single point with band energies, 4 runs (3 atoms, 11×11×11 k-mesh): from 3 s (bands at 233 k-points) to 10 s (bands at 693 k-points) on 4 vCPUs (Intel Xeon), summing to 23 s.", "Together these used 5.1 vCPU-minutes."]}}